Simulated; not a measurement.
{"formula": "HgH4Se", "space_group": "P-1", "property": "band gap", "method": {"name": "HSE06, without phonons or spin–orbit coupling, but for the values that name the coupling", "program": "dft", "known_error": "In our tests HSE06 closed several narrow gaps, of up to 0.3 eV, and an optical one of 0.75 eV. A zero can also be false where the real crystal has a lower symmetry."}, "notes": ["The calculation keeps the crystal's symmetry, so it could miss a gap that needs orbitals or charges to order, or atoms to pair."], "values": {"band_gap_eV": 0.0, "band_gap_with_spin_orbit_eV": 0.0}, "structure": {"cell": {"a": 2.846, "b": 5.371, "c": 12.144, "alpha": 77.26, "beta": 90.19, "gamma": 89.85}, "sites": [["Hg", "2i", 0.2833, 0.1935, 0.1111], ["H", "2i", -0.0117, 0.2885, 0.3677], ["H", "2i", -0.0607, 0.1499, 0.3882], ["H", "2i", 0.4767, 0.2819, 0.6249], ["H", "2i", 0.4154, 0.2809, 0.5653], ["Se", "2i", 0.2686, 0.6803, 0.1379]], "relaxed_in": "r²SCAN+rVV10", "starting_structure": "a calculated one from the Alexandria database"}, "ground_state": {"method": "r²SCAN+rVV10", "program": "dft", "energy_above_hull_meV_per_atom": 114, "band_gap_eV": 0.0, "band_gap_with_spin_orbit_eV": 0.0, "magnetic_order": "none"}, "notes_on_the_results": {"notes": ["When HSE06 is made self-consistent with spin–orbit coupling, there is still no gap."]}, "run_times": {"this_property": ["HSE06 single point with band energies (12 atoms, 120 k-points, bands at 9 k-points): 78 s on 16 vCPUs (Intel Xeon).", "r²SCAN+SOC single point with band energies (12 atoms, 168 k-points, with a search for the band edges over many further k-points): 36 s on 16 vCPUs (Intel Xeon).", "HSE06+SOC single point with band energies (12 atoms, 120 k-points, bands at 4 k-points): 5.1 min on 16 vCPUs (Intel Xeon).", "r²SCAN single point (12 atoms, 56 k-points): 12 s on 4 vCPUs (Intel Xeon).", "r²SCAN single point (12 atoms, 520 k-points): 24 s on 16 vCPUs (Intel Xeon).", "r²SCAN single point with band energies (12 atoms, 288 k-points, bands at 646 k-points): 19 s on 16 vCPUs (Intel Xeon).", "Together these used 2.1 vCPU-hours."]}}